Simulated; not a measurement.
{"formula": "SrCa2As2", "space_group": "P-3m1", "property": "band gap", "method": {"name": "HSE06, without phonons or spin–orbit coupling, but for the values that name the coupling", "program": "dft", "known_error": "In our tests on 150 semiconductors to which it gave 1 to 4 eV, HSE06 missed the measured gap by 0.3 eV on average, and was up to about 1 eV too narrow in ionic ones."}, "structure": {"cell": {"a": 4.798, "c": 7.574}, "sites": [["Sr", "1a", 0, 0, 0], ["Ca", "2d", "1/3", "2/3", 0.3532], ["As", "2d", "1/3", "2/3", 0.7575]], "relaxed_in": "r²SCAN+rVV10", "starting_structure": "a calculated one from the Alexandria database"}, "values": {"band_gap_eV": 2.16, "gap_type": "indirect", "valence_top_at": "Γ", "conduction_bottom_at": "M", "least_direct_gap_eV": 2.43, "least_direct_gap_at": "Γ", "band_gap_with_spin_orbit_eV": 2.14}, "ground_state": {"method": "r²SCAN+rVV10", "program": "dft", "energy_above_hull_meV_per_atom": 0, "band_gap_eV": 1.85, "magnetic_order": "none"}, "notes_on_the_results": {"notes": ["The gap with spin–orbit coupling is HSE06's, less the 0.02 eV that the coupling takes from the gap in r²SCAN on this structure."]}, "run_times": {"this_property": ["HSE06 single point with band energies (5 atoms, 75 k-points, bands at 6 k-points): 15 s on 16 vCPUs (AMD EPYC).", "r²SCAN single point, 2 runs (5 atoms): 5 s (75 k-points) and 8 s (288 k-points) on 4 vCPUs (AMD EPYC).", "r²SCAN single point with band energies, 2 runs (5 atoms, 75 k-points): 7 s (bands at 21 k-points) and 10 s (bands at 68 k-points) on 4 vCPUs (AMD EPYC).", "r²SCAN+SOC single point with band energies (5 atoms, 75 k-points, with a search for the band edges over many further k-points): 7 s on 16 vCPUs (AMD EPYC).", "Together these used 7.9 vCPU-minutes.", "Of these, the runs added for a study of the band edges with spin–orbit coupling (methods run: r²SCAN, r²SCAN+SOC) used 3.9 vCPU-minutes.", "A calculation may also rest on runs that weren't added for it."]}}